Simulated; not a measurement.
{"reaction": "RuI3 + SiH4 → RuHI2 + SiH3I", "what": "Exchange of I in ruthenium triiodide with SiH4, giving the hydride and SiH3–I, in the gas", "about": "Each species is calculated as one uncharged molecule in vacuum, in its lowest form found, whatever its form in a real solid, liquid or vapour. Molecules are chosen to fill series, and some have never been made.", "series": ["Exchange of I in MI3 with SiH4, giving the hydride and SiH3–I, in the gas", "Exchange of X in RuX3 with SiH4, giving the hydride and SiH3–X, in the gas", "Exchange of I in RuI3 with a co-reactant, in the gas"], "method": {"program": "The DFT code, in Gaussian basis sets, with all electrons and scalar relativity (X2C).", "structures": "Shapes, conformers and spins were searched with the learned potential OrbMol-v2. The lowest few of each spin were then relaxed in PBE0-D3(BJ), which also gave the harmonic vibrations. That used x2c-TZVPPall on C and H, and the energies' basis on other atoms.", "energies": "Single points on those structures, each with a search for lower electronic states, in x2c-TZVPPall (quadruple zeta from K on) with added diffuse functions, and with no counterpoise correction. Open shells are unrestricted, and so is a singlet where that lowers it. Each species has the spin that is lowest in ωB97M-V, which is the main method. ωB97M(2) is a double hybrid. Its second-order term can fail badly for a partly filled d shell, above all in the first row.", "CCSD(T)": "On restricted Hartree–Fock orbitals, in x2c-TZVPPall, plus MP2's change on going to x2c-QZVPPall with added diffuse functions. Hf to Hg instead have cc-pwCVTZ-PP and cc-pwCVQZ-PP, with core potentials. The valence is correlated, with any shells just under it, and the rest is frozen. It isn't extrapolated to a complete basis. Where CCSD(T)'s reference wasn't Hartree–Fock's lowest determinant, both runs of MP2 kept that reference, by maximum overlap. ", "thermal_terms": "An ideal gas at 1 bar, of rigid rotors with PBE0-D3(BJ)'s unscaled harmonic vibrations. The entropy of modes under about 100 cm⁻¹ is damped by Grimme's formula. Only one conformer counts, so entropies and free energies of floppy molecules are rough. All the methods share these terms, and the spin–orbit shift.", "charges_and_bond_orders": "Intrinsic charges and spin populations come from the DFT code's own form of intrinsic atomic orbitals, and bond orders are Wiberg–Mayer indices in similar orbitals.", "spin_orbit_coupling": "Its shift is that of self-consistent two-component PBE0, in a triple-zeta basis with spin–orbit core potentials on heavy atoms. A light degenerate radical has its first-order lowering instead, and a free F, Cl or Br atom has its hydride's shift plus that lowering (an atom's from the DFT code's built-in PBE atom)."}, "check_against_measurements": "This reaction counts as unchecked, as the check had too few cases like it. On 30 measured exchange enthalpies (nearly all the mean, per ligand, of replacing all of a centre's halides, methyls or hydrides with HF or water), ωB97M-V is off by a mean of 5 kJ/mol (11%), and passes the marks that were set beforehand.", "check_of_the_search": "Of 139 random reactions that were searched again, with 2.5 times the effort and other random starts, 0 of 263 species and 2 of 32 saddles came out over 4 kJ/mol lower. The largest fall in a barrier was 41 kJ/mol (13%). The reaction enthalpies moved by a mean of 0.1 kJ/mol (0.04%). That leaves out 1 whose repeat hadn't ended.", "doubts": ["Some of these results are doubtful; see the notes after them."], "products_less_reactants": {"enthalpy_at_298_K_kJ_per_mol": {"ωB97M-V": -11.6, "PBE0-D3(BJ)": -1.7, "r²SCAN-D4": 14.7, "ωB97M(2)": 11.6, "CCSD(T)": 2.8}, "agreement": "The 5 values disagree on its sign. They span 26 kJ/mol, or 227% of ωB97M-V's.", "its_parts_kJ_per_mol": {"ωB97M-V electronic energy": -12.8, "spin–orbit shift": 3.7, "PBE0-D3(BJ) zero-point energy": -1.1, "heating to 298 K": -1.3}, "PBE0-D3(BJ)_entropy_at_298_K_J_per_mol_K": 18, "ωB97M-V_Gibbs_energy_at_1_bar_kJ_per_mol": {"298 K": -17, "500 K": -21, "700 K": -27}, "D3(BJ)_dispersion's_part_of_PBE0's_value_kJ_per_mol": 4.7}, "barrier": {"path": "One step, in the reactant's spin, in which one molecule of silane passes a hydrogen to the centre and takes the ligand, through a four-membered ring. No other mechanism was searched, and one may be faster. Oxidative addition followed by reductive elimination, a common path on a centre with d electrons to spare, wasn't searched.", "no_result": "The learned potential OrbMol-v2 found a saddle point, but neither PBE0-D3(BJ) nor ωB97M-V gave one from it that joins these reactants and products. That doesn't show that there is none."}, "species": [{"species": "RuI3", "name": "ruthenium triiodide", "formula": "I3Ru", "spin": "quartet", "⟨S²⟩_in_ωB97M-V": 3.79, "spins_tried": ["doublet", "quartet", "sextet"], "electronic_energies_of_other_low_spins_over_this_one_kJ_per_mol": {"sextet": {"ωB97M-V": 27.8, "PBE0-D3(BJ)": 16.5, "r²SCAN-D4": 16.8, "ωB97M(2)": 31.2}, "doublet": {"ωB97M-V": 33.6, "PBE0-D3(BJ)": 40.6, "r²SCAN-D4": 44.0, "ωB97M(2)": 28.8}}, "starts_relaxed": {"by the learned potential": 54, "by DFT, until clearly higher": 15}, "in_PBE0-D3(BJ)": {"bonds_to_the_centre": [{"ligand": "I", "count": 2, "distances_Å": {"Ru–I": 2.523}, "bond_order": 0.92, "relaxed_force_constant_N_per_m": 178, "ligand's_intrinsic_charge_e": -0.25}, {"ligand": "I", "count": 1, "distances_Å": {"Ru–I": 2.486}, "bond_order": 1.11, "relaxed_force_constant_N_per_m": 190, "ligand's_intrinsic_charge_e": -0.09}], "angles_degrees": {"I–Ru–I": [106, 148]}, "centre's_charge_e": {"intrinsic": 0.58, "Bader": 0.64}, "centre's_intrinsic_spin_population": 2.41, "dipole_moment_D": 0.17, "highest_filled_level_eV": -7.24, "orbital_gap_eV": 2.67, "zero_point_energy_kJ_per_mol": 5.0, "entropy_at_298_K_J_per_mol_K": 402, "strongest_harmonic_infrared_bands_[cm⁻¹,km/mol]": [[250, 17], [276, 58]], "atoms_Å": "Ru 0.000 0.000 0.000; I 1.325 -0.959 -1.921; I 0.081 2.470 -0.272; I -1.372 -0.426 2.074"}}, {"species": "SiH4", "name": "silane", "formula": "H4Si", "smiles": "[SiH4]", "spin": "singlet"}, {"species": "RuHI2", "name": "hydridodiiodoruthenium", "formula": "HI2Ru", "spin": "quartet", "⟨S²⟩_in_ωB97M-V": 3.771, "spins_tried": ["doublet", "quartet", "sextet"], "electronic_energies_of_other_low_spins_over_this_one_kJ_per_mol": {"broken-symmetry doublet (a mixture of spins, with ⟨S²⟩ = 1.76 in ωB97M-V)": {"ωB97M-V": 53.9, "PBE0-D3(BJ)": 52.0, "r²SCAN-D4": 43.9, "ωB97M(2)": 52.6}}, "starts_relaxed": {"by the learned potential": 42, "by DFT, until clearly higher": 15}, "in_PBE0-D3(BJ)": {"bonds_to_the_centre": [{"ligand": "H", "count": 1, "distances_Å": {"Ru–H": 1.555}, "bond_order": 0.85, "relaxed_force_constant_N_per_m": 272, "ligand's_intrinsic_charge_e": -0.02}, {"ligand": "I", "count": 2, "distances_Å": {"Ru–I": 2.527}, "bond_order": 0.9, "relaxed_force_constant_N_per_m": 183, "ligand's_intrinsic_charge_e": -0.29}], "angles_degrees": {"H–Ru–I": [91], "I–Ru–I": [178]}, "centre's_charge_e": {"intrinsic": 0.6, "Bader": 0.66}, "centre's_intrinsic_spin_population": 2.56, "dipole_moment_D": 0.51, "highest_filled_level_eV": -7.38, "orbital_gap_eV": 3.34, "zero_point_energy_kJ_per_mol": 19.0, "entropy_at_298_K_J_per_mol_K": 353, "strongest_harmonic_infrared_bands_[cm⁻¹,km/mol]": [[278, 88], [499, 3], [2154, 1]], "atoms_Å": "Ru 0.000 0.000 0.000; H 0.317 0.915 -1.216; I 2.362 0.251 0.862; I -2.380 -0.301 -0.793"}}, {"species": "SiH3I", "name": "iodosilane", "formula": "H3ISi", "spin": "singlet", "starts_relaxed": {"by the learned potential": 16, "by DFT, until clearly higher": 3}, "in_PBE0-D3(BJ)": {"bonds_to_the_centre": [{"ligand": "H", "count": 3, "distances_Å": {"Si–H": 1.48}, "bond_order": 0.94, "relaxed_force_constant_N_per_m": 289, "ligand's_intrinsic_charge_e": -0.11}, {"ligand": "I", "count": 1, "distances_Å": {"Si–I": 2.44}, "bond_order": 1.01, "relaxed_force_constant_N_per_m": 189, "ligand's_intrinsic_charge_e": -0.18}], "angles_degrees": {"H–Si–H": [110], "H–Si–I": [108]}, "centre's_charge_e": {"intrinsic": 0.5, "Bader": 2.59}, "dipole_moment_D": 1.17, "highest_filled_level_eV": -7.75, "orbital_gap_eV": 6.81, "zero_point_energy_kJ_per_mol": 66.1, "entropy_at_298_K_J_per_mol_K": 271, "strongest_harmonic_infrared_bands_[cm⁻¹,km/mol]": [[364, 26], [898, 351], [939, 84], [2236, 64], [2254, 135]], "atoms_Å": "Si 0.000 0.000 0.000; H -0.075 -1.368 -0.560; H -1.355 0.510 0.305; H 0.696 0.907 -0.940; I 1.277 -0.087 2.078"}}], "notes_on_the_results": {"doubts": ["The DFT code warned of RuI3 in CCSD(T) (reference not lowest), so that method's value is less sure."]}, "run_times": ["search over shapes, conformers and spins, with the learned potential OrbMol-v2, 4 runs (4 to 5 atoms): 10 to 26 s each on 4 vCPUs (AMD EPYC).", "PBE0-D3(BJ) relaxations and vibrations, in the DFT code, 4 runs (4 to 5 atoms): 10 to 12,191 s each on 4 vCPUs (AMD EPYC).", "single points in four functionals, with PBE0's charges and bond orders, in the DFT code, 7 runs (4 to 5 atoms): 12 to 741 s each on 4 vCPUs (AMD EPYC).", "PBE0 single points without and with spin–orbit coupling, in the DFT code, 4 runs (4 to 5 atoms): 2 to 111 s each on 4 vCPUs (AMD EPYC).", "CCSD(T) in a triple-zeta basis, and MP2 in a quadruple-zeta one, in the DFT code, 2 runs (4 atoms): 2,143 to 2,287 s each on 16 vCPUs (AMD EPYC, Intel Xeon).", "CCSD(T) in a triple-zeta basis, and MP2 in a quadruple-zeta one, in the DFT code (5 atoms): 5 s on 4 vCPUs (AMD EPYC).", "CCSD(T) in a triple-zeta basis, and MP2 in a quadruple-zeta one, in the DFT code, 2 runs (4 to 5 atoms): 5 to 608 s each on 8 vCPUs (AMD EPYC).", "search for the saddle point, with the learned potential OrbMol-v2 (9 atoms): 161 s on 4 vCPUs (AMD EPYC).", "PBE0-D3(BJ) saddle search and vibrations, in the DFT code (9 atoms): 5,316 s on 8 vCPUs (AMD EPYC).", "ωB97M-V saddle search, relaxations and vibrations, in the DFT code (9 atoms): 3,466 s on 16 vCPUs (AMD EPYC)."]}